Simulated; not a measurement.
{"formula": "Ti3Co5B2", "space_group": "P4/mbm", "property": "plasma frequency and Fermi velocity", "method": {"name": "r²SCAN", "program": "The DFT code and BoltzTraP2 26.3.1", "known_error": "In our tests on 28 metals, its plasma frequencies missed the measured ones by 13% in the median and were mostly too high, most of all in the magnets Fe and FeSn, at 1.7 and 2.6 times the measured."}, "notes": ["BoltzTraP2 interpolated the bands from 250 irreducible k-points. The sums over the Fermi surface are at 300 K, without spin–orbit coupling, averaged over magnetic domains. The plasma frequency is Drude's, unscreened. All electrons are taken to have one mean free path λ, which isn't calculated. Correlations that make electrons heavier are left out.", "These are the figures of the magnetic order that is given, and can change much with that order.", "The remaining notes are on the crystal's structure and ground state.", "r²SCAN puts the magnetic metals Cr, Fe and Co too low in energy beside many of their compounds, so one that has been made can seem unstable, most of all where that element is among its competing phases.", "r²SCAN can give a metal moments that are too large, or that the real one lacks, and can choose the wrong order."], "caution": "Some of these results are doubtful; see the notes after them.", "values": {"plasma_frequency_eV": 2.57, "rms_fermi_velocity_1e5_m_per_s": 2.77, "resistivity_times_mean_free_path_1e-16_ohm_m2": 22.8, "lowest_plasma_frequency_eV": 1.05, "highest_plasma_frequency_eV": 4.19, "resistivity_times_mean_free_path_along_best_axis_1e-16_ohm_m2": 9.16, "resistivity_times_mean_free_path_along_worst_axis_1e-16_ohm_m2": 88.7}, "structure": {"cell": {"a": 8.576, "c": 2.943}, "sites": [["Ti", "2a", 0, 0, 0], ["Ti", "4g", 0.1749, 0.6749, 0], ["Co", "2c", 0, 0.5, 0.5], ["Co", "8j", 0.0692, 0.2201, 0.5], ["B", "4g", 0.3784, 0.8784, 0]], "relaxed_in": "r²SCAN", "starting_structure": "a measured one from the Crystallography Open Database"}, "ground_state": {"method": "r²SCAN", "program": "dft", "energy_above_hull_meV_per_atom": 15, "magnetic_order": "antiferromagnetic"}, "notes_on_the_results": {"notes": ["The plasma frequency is 1.05 eV in the ab plane and 4.19 along c, with a root mean square of 2.57.", "The resistivity times λ is 88.7 × 10⁻¹⁶ Ω m² in the ab plane and 9.16 along c, with a harmonic mean of 22.8.", "Its free electrons move almost only along one direction. Such a metal often opens a gap by a Peierls distortion, which needs a larger cell or less symmetry than the relaxation allows.", "The remaining notes are on the crystal's structure and ground state.", "In its magnetic order, a distortion strains the crystal by up to 1.0% and shifts atoms by up to 0.02 Å, which is averaged out in the structure that is given."]}, "run_times": {"this_property": ["r²SCAN single point with band energies, 8 runs (40 atoms, 192 k-points, spin-polarised): from 2.7 min (bands at 44 k-points) to 4.0 min (bands at 160 k-points) on 16 vCPUs (AMD EPYC), summing to 28 min.", "BoltzTraP2, band interpolation and Boltzmann transport, 3 runs (40 atoms, 30 bands): from 4 s (44 irreducible k-points) to 6 s (104 irreducible k-points) on 4 vCPUs (AMD EPYC), summing to 15 s.", "Together these used 7.4 vCPU-hours."]}}